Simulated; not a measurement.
{"step": "CHCHCCH* → CHCCHC* + H*", "face": "Rh(100)", "about": "Part of a network of reactions for the thermal atomic layer deposition of Rh on itself. The slab was cut from the crystal at rev-vdW-DF2's lattice (a = 3.811 Å), and is 7.6 Å thick, with its lowest 60% of atoms held. In rev-vdW-DF2 its surface energy is 14% above that of the lowest face that was tried, (111). In rev-vdW-DF2's tests of this slab with Cl, CO and an adatom, a finer k-mesh than the energies' moved an energy of adsorption by up to 0.01 eV (0.6%), a wider cell (where the site was the same) by 0.007 eV (0.4%), and more held layers by 0.02 eV (1.1%), where the percentages are of those energies' mean size.", "method": "Plane-wave PAW DFT in our DFT code. rev-vdW-DF2 made the structures and vibrations, from starts that learned potentials proposed, and r²SCAN+rVV10, optB88-vdW and RPBE are single points on those structures. optB88-vdW is close kin to rev-vdW-DF2, so their agreement shows little, and RPBE has no dispersion, so it binds large fragments too weakly. A star marks what is adsorbed. Each fragment is alone in its cell on a clean face, where a film that grows is crowded and rough. Energies are electronic, with no zero-point energy unless they say so. The slab is Rh80, with its lowest 48 atoms held, in a cell of 1.16 nm² by 22.5 Å, with a dipole correction. Its k-mesh is 2×2 shifted for structures and 3×3 for energies, which are extrapolated from a Gaussian smearing of 0.2 eV. Each energy had a search for lower electronic states. rev-vdW-DF2's also tested for a magnet, and the other methods have spin only where it found one. Wavenumbers are with the slab held still, so by the reduced mass the stretch of a bond to one of its atoms is too low, by up to about half where that atom is much the lighter. Reactants and products are each at their lowest found, and apart, from runs that aren't among those timed here. Atoms count as bonded within 1.22 times the sum of their covalent radii plus 0.1 Å, and hollows of different stacking aren't told apart.", "search": "The learned potential PET-MAD began 18 scans and 40 guesses with the bonds half made, and refined the lowest, which it also tried at 24 other places. Another learned potential climbed from 32 copies of the lowest tops. DFT tried 1 of the lowest paths, and a lower one may exist. Moves between sites and conformers are taken to be faster than the step. One calculator jumped between all these structures, which is the likely cause of any warning on its trajectory's energy.", "known_errors": ["Against 15 barriers of small molecules on Ru, Rh, Ir and NiAl, derived from measurements (three are those of functionals that match molecular beams, one of them RPBE), the mean absolute error was 0.41 eV (46% of the mean size) in rev-vdW-DF2, 0.50 (55%) in r²SCAN+rVV10, 0.35 (39%) in optB88-vdW and 0.16 (18%) in RPBE. On average rev-vdW-DF2 put the 7 from the gas 0.56 eV (77%) too low, the 5 splittings on the surface 0.29 eV (31%) too low and the 3 recombinations 0.28 eV (22%) too high. In rev-vdW-DF2, 29 differences between them of over 0.2 eV (0.87 on average) were 58% off, and 86% had the right sign. So rev-vdW-DF2 missed our pass mark (0.2 eV and 25%, with differences under 50% off and 85% right in sign). RPBE met it. Trends between faces are barely tested. No measured case had a halogen, a precursor or a large ligand, or was on Mo or a silicide.", "A random 162 steps were searched again on PET-MAD alone, about three times as hard and from another seed. In rev-vdW-DF2 its top was over 0.1 eV lower (about 14% of a typical barrier) in 24, and that much higher in 11. Only 10 of the lower ones were converged saddles that lead to the products, and those were at most 0.5 eV lower.", "As a test of the program alone, VASP made r²SCAN+rVV10 single points on the same structures for 1099 steps of smaller fragments without spin. Its barriers differed from our DFT code's by a mean 0.004 eV (0.6% of their mean size), and by at most 0.03."], "outcome": "The top is a saddle that was converged on DFT's forces, with a negative curvature along its mode. DFT relaxations from its two sides gave the structures before and after it. Those could stop at 0.05 eV/Å, so either may be a shelf and no true minimum.", "top_above_the_reactants_eV": {"rev-vdW-DF2": 0.7, "r²SCAN+rVV10": 0.67, "optB88-vdW": 0.79, "RPBE": 0.74, "range": "0.12 eV, 17% of their mean size (0.12 eV without RPBE)"}, "reaction_energy_eV": {"rev-vdW-DF2": 0.1, "r²SCAN+rVV10": 0.03, "optB88-vdW": 0.21, "RPBE": 0.15, "range": "0.18 eV, 147% of their mean size (0.18 eV without RPBE)", "signs": "too near zero to tell"}, "rates": {"about": "By transition-state theory, at kT/h over the highest in free energy of the top and the two sides, with no tunnelling, diffusion or count of equivalent paths. Where two fragments meet, a constant is per site, and is to be multiplied by both coverages. The adsorbate's atoms vibrate harmonically on a rigid slab, with imaginary modes and those under 50 cm⁻¹ raised to that, which understates the entropy of what is loosely bound.", "°C": [200, 300, 400], "forward": {"rev-vdW-DF2_zero_point_change_to_the_top_eV": -0.14, "rev-vdW-DF2_prefactor_over_the_top_at_300_°C_per_s": "1.0e+13", "log10_rate_constant_per_s": {"rev-vdW-DF2": [6.9, 8.0, 8.8], "r²SCAN+rVV10": [7.2, 8.3, 9.1], "optB88-vdW": [6.0, 7.3, 8.2], "RPBE": [6.5, 7.7, 8.5], "range": [1.2, 1.0, 0.9], "range_without_RPBE": [1.2, 1.0, 0.9]}}, "backward": {"rev-vdW-DF2_zero_point_change_to_the_top_eV": 0.01, "rev-vdW-DF2_prefactor_over_the_top_at_300_°C_per_s": "5.2e+12", "log10_rate_constant_per_s": {"rev-vdW-DF2": [6.2, 7.3, 8.1], "r²SCAN+rVV10": [5.8, 7.0, 7.9], "optB88-vdW": [6.4, 7.5, 8.3], "RPBE": [6.3, 7.4, 8.2], "range": [0.6, 0.5, 0.4], "range_without_RPBE": [0.6, 0.5, 0.4]}}}, "in_rev-vdW-DF2": {"apart": {"CHCHCCH*": "C to 2 Rh (×3); C to 1 Rh", "CHCCHC*": "C to 4 Rh; C to 1 Rh; C to 2 Rh (×2)", "H*": "H to 2 Rh"}, "along_the_path": {"before": {"eV_against_the_top_on_the_structures_mesh": -0.67, "parting_C6–H7_Å": 1.1, "bonded": "C to 2 Rh (×3); C to 1 Rh"}, "top": {"eV_against_the_top_on_the_structures_mesh": 0.0, "parting_C6–H7_Å": 1.58, "bonded": "C to 2 Rh (×2); C to 1 Rh; C to 3 Rh; H to 1 Rh"}, "after": {"eV_against_the_top_on_the_structures_mesh": -0.6, "parting_C6–H7_Å": 3.0, "bonded": "C to 2 Rh (×2); C to 1 Rh; C to 4 Rh; H to 2 Rh"}}, "at_the_top": {"bonds_to_the_slab_Å": {"C1–Rh(s)": [2.06, 2.08], "C3–Rh(s)": [2.02, 2.13], "C4–Rh(s)": [2.17], "C6–Rh(s)": [1.98, 2.02, 2.29], "H7–Rh(s)": [1.63]}, "own_bonds_Å": {"C1–H2": 1.1, "C1–C3": 1.41, "C3–C4": 1.43, "C4–H5": 1.1, "C4–C6": 1.45}, "bader_charge_e": -0.6, "bader_charges_e": {"C1": -0.2, "H2": 0.07, "C3": -0.21, "C4": -0.03, "H5": 0.08, "C6": -0.31, "H7": -0.0}, "work_function_eV": {"clean": 5.37, "with_it": 4.93}, "d_band_centre_of_the_bonded_atoms_when_clean_eV": -1.69, "largest_move_of_a_slab_atom_Å": 0.26, "wavenumbers_cm-1": "768i 201 310 334 378 399 425 441 507 547 601 687 793 964 1018 1110 1222 1369 1826 2980 3018", "structure_Å": "C1 0.00 0.00 1.55; H2 -0.53 -0.02 2.51; C3 1.41 0.06 1.44; C4 2.60 -0.51 2.01; H5 2.64 -1.13 2.90; C6 3.76 -0.25 1.18; H7 4.88 -1.19 1.78; Rh(s) -0.60 -1.38 0.10; Rh(s) -0.66 1.29 0.08; Rh(s) 2.13 -1.43 0.11; Rh(s) 1.99 1.37 0.02; Rh(s) 4.92 -1.51 0.18; Rh(s) 4.67 1.22 0.13"}}, "run_times": ["a search for a fragment's poses with the learned potential PET-MAD (87 atoms): 721 s on 16 vCPUs (Intel Xeon).", "a search for a step's saddles with the learned potential PET-MAD (87 atoms): 657 s on 16 vCPUs (AMD EPYC).", "rev-vdW-DF2 search for a saddle and its ends in our DFT code, with the learned potential PET-MAD choosing the steps (87 atoms): 988 s on 16 vCPUs (Intel Xeon).", "rev-vdW-DF2 relaxation of a slab in our DFT code (80 atoms): 67 s on 16 vCPUs (Intel Xeon).", "rev-vdW-DF2 single point on a slab in our DFT code, with a search for lower electronic states, 3 runs (80 to 87 atoms): 26 to 531 s each on 16 vCPUs (AMD EPYC, Intel Xeon).", "r²SCAN+rVV10 single point on a slab in our DFT code, with a search for lower electronic states, 2 runs (80 to 87 atoms): 275 to 309 s each on 16 vCPUs (AMD EPYC, Intel Xeon).", "optB88-vdW single point on a slab in our DFT code, with a search for lower electronic states, 2 runs (80 to 87 atoms): 60 to 98 s each on 16 vCPUs (AMD EPYC, Intel Xeon).", "RPBE single point on a slab in our DFT code, with a search for lower electronic states, 2 runs (80 to 87 atoms): 41 to 110 s each on 16 vCPUs (Intel Xeon).", "searches for saddles and their ends with a learned potential, and not DFT (87 atoms): 19 s on one shared H100.", "rev-vdW-DF2 force constants of an adsorbate by finite differences in our DFT code, 2 runs (87 atoms): 354 to 884 s each on 16 vCPUs (AMD EPYC, Intel Xeon)."]}